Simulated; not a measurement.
{"formula": "C16H10AuN6NaS6", "space_group": "P2_1/c", "property": "electric field gradients and quadrupole couplings", "method": {"name": "r²SCAN+rVV10", "program": "dft", "known_error": "These runs use's own PAW data, which differ from the ground state's."}, "notes": ["The gradients are for atoms at rest. Vzz is the tensor's principal value of largest size. A coupling is the size of eQVzz/h, for the isotope's tabulated quadrupole moment Q (Stone, IAEA, INDC(NDS)-0833, 2021). A site's number counts its element's sites in the structure's order.", "Spin–orbit coupling is left out, which can move the gradients at and beside Au. In our tests it moved some heavy elements' by next to nothing, and Bi's in Bi₂Se₃ by over half.", "Our tests had no ²H, and no ¹⁴N in a molecule. Where water or a CH₃, NH₃ or NH₄ group turns, a measured coupling is an average, and can be far smaller.", "The remaining notes are on the crystal's structure and ground state.", "The gap in r²SCAN+rVV10 is typically 20 to 30% too narrow, by our tests."], "caution": "Some of these results are doubtful; see the notes after them.", "structure": {"cell": {"a": 12.93, "b": 10.152, "c": 8.296, "beta": 104.72}, "sites": [["Na", "2a", 0, 0, 0], ["Au", "2d", 0.5, 0, 0.5], ["C", "4e", 0.1082, 0.0677, 0.6538], ["C", "4e", 0.1102, 0.1904, 0.5681], ["C", "4e", 0.1915, 0.5235, 0.1658], ["C", "4e", 0.1949, 0.2212, 0.4979], ["C", "4e", 0.2758, 0.5552, 0.5819], ["C", "4e", 0.274, 0.0075, 0.5939], ["C", "4e", 0.2766, 0.1314, 0.5116], ["C", "4e", 0.3827, 0.5445, 0.5605], ["N", "4e", 0.022, 0.0558, 0.7165], ["N", "4e", 0.0253, 0.2327, 0.0673], ["N", "4e", 0.1891, 0.561, 0.5947], ["H", "4e", 0.1903, 0.6174, 0.2274], ["H", "4e", 0.197, 0.1849, 0.937], ["H", "4e", 0.3856, 0.5858, 0.4398], ["H", "4e", 0.406, 0.0593, 0.0663], ["H", "4e", 0.4387, 0.5984, 0.6593], ["S", "4e", 0.0482, 0.6885, 0.8345], ["S", "4e", 0.3736, 0.6106, 0.1031], ["S", "4e", 0.3827, 0.1751, 0.4272]], "relaxed_in": "r²SCAN+rVV10", "starting_structure": "a measured one from the Crystallography Open Database"}, "values": {"sites": {"Na": {"Vzz_1e21_V_per_m2": -0.71, "asymmetry": 0.5, "isotope": "23Na", "quadrupole_coupling_size_MHz": 1.78, "highest_NQR_line_MHz": 0.926}, "Au": {"Vzz_1e21_V_per_m2": 20.6, "asymmetry": 0.64, "Vzz_axis": "at 89° to its shortest bond (to S)", "isotope": "197Au", "quadrupole_coupling_size_MHz": 272, "highest_NQR_line_MHz": 145}, "C1": {"Vzz_1e21_V_per_m2": -2.36, "asymmetry": 0.81}, "C2": {"Vzz_1e21_V_per_m2": -2.39, "asymmetry": 0.82}, "C3": {"Vzz_1e21_V_per_m2": 1.7, "asymmetry": 0.22}, "C4": {"Vzz_1e21_V_per_m2": 1.88, "asymmetry": 0.21}, "C5": {"Vzz_1e21_V_per_m2": -4.59, "asymmetry": 0.02}, "C6": {"Vzz_1e21_V_per_m2": -2.38, "asymmetry": 0.6}, "C7": {"Vzz_1e21_V_per_m2": -2.43, "asymmetry": 0.58}, "C8": {"Vzz_1e21_V_per_m2": 2.09, "asymmetry": 0.09}, "N1": {"Vzz_1e21_V_per_m2": -6.73, "asymmetry": 0.48, "isotope": "14N", "quadrupole_coupling_size_MHz": 3.32, "highest_NQR_line_MHz": 2.9}, "N2": {"Vzz_1e21_V_per_m2": -6.9, "asymmetry": 0.35, "isotope": "14N", "quadrupole_coupling_size_MHz": 3.41, "highest_NQR_line_MHz": 2.86}, "N3": {"Vzz_1e21_V_per_m2": -7.51, "asymmetry": 0.02, "isotope": "14N", "quadrupole_coupling_size_MHz": 3.71, "highest_NQR_line_MHz": 2.8}, "H1": {"Vzz_1e21_V_per_m2": 2.76, "asymmetry": 0.08, "isotope": "2H", "quadrupole_coupling_size_MHz": 0.191, "highest_NQR_line_MHz": 0.147}, "H2": {"Vzz_1e21_V_per_m2": 2.78, "asymmetry": 0.08, "isotope": "2H", "quadrupole_coupling_size_MHz": 0.192, "highest_NQR_line_MHz": 0.148}, "H3": {"Vzz_1e21_V_per_m2": 2.55, "asymmetry": 0.05, "isotope": "2H", "quadrupole_coupling_size_MHz": 0.176, "highest_NQR_line_MHz": 0.134}, "H4": {"Vzz_1e21_V_per_m2": 2.56, "asymmetry": 0.05, "isotope": "2H", "quadrupole_coupling_size_MHz": 0.177, "highest_NQR_line_MHz": 0.135}, "H5": {"Vzz_1e21_V_per_m2": 2.64, "asymmetry": 0.04, "isotope": "2H", "quadrupole_coupling_size_MHz": 0.183, "highest_NQR_line_MHz": 0.139}, "S1": {"Vzz_1e21_V_per_m2": 20.7, "asymmetry": 0.15, "isotope": "33S", "quadrupole_coupling_size_MHz": 34.7, "highest_NQR_line_MHz": 17.4}, "S2": {"Vzz_1e21_V_per_m2": -17.8, "asymmetry": 0.94, "isotope": "33S", "quadrupole_coupling_size_MHz": 29.9, "highest_NQR_line_MHz": 17.0}, "S3": {"Vzz_1e21_V_per_m2": -18.2, "asymmetry": 0.91, "isotope": "33S", "quadrupole_coupling_size_MHz": 30.6, "highest_NQR_line_MHz": 17.3}}}, "ground_state": {"method": "r²SCAN+rVV10", "program": "dft", "energy_above_hull_meV_per_atom": 224, "magnetic_order": "none"}, "notes_on_the_results": {"notes": ["By Löwdin's projections in the DFT code, Au's d orbitals hold 9.33 electrons, and dxy + dx²−y² − (dxz + dyz)/2 − dz² is −0.49, with z along the axis of Vzz. These counts move charge from anions to cations, so they compare only between sites with like neighbours, and to about 0.03 electron. A positive imbalance makes Vzz more positive, but uneven p orbitals, which aren't counted, often outweigh it.", "The gradient at Au is less sure than the known error says. Those of linear gold(I) were 11 to 38% too small, and those of square-planar gold(III) up to 1.9 mm/s off, most of all where the measured one is near zero.", "Where the asymmetry is near 1, Vzz's sign and axis say little."]}, "run_times": {"this_property": ["r²SCAN+rVV10 single point with electric field gradients (80 atoms, 40 k-points): 36 s on 4 vCPUs (AMD EPYC).", "r²SCAN+rVV10 single point (80 atoms, 40 k-points): 55 s on 16 vCPUs (AMD EPYC).", "Together these used 17 vCPU-minutes."]}}